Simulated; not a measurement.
{"formula": "Ir2MnAl", "space_group": "P4/mmm", "property": "orbital make-up of the electronic states", "method": {"name": "r²SCAN, with Löwdin's projections of the states", "program": "our DFT code", "known_error": "In our tests on 61 crystals, our DFT code and VASP agreed within 0.05 eV on a centre and 1 point on a share nine times in ten, but another choice of orbitals often changes a share by 10 to 60% of itself, and typically moves a centre by 0.1 eV, or by 0.3 for an early metal's d and 0.7 for a metal's p."}, "notes": ["Our DFT code projects the states on free atoms' orbitals, made orthogonal by Löwdin's method, and our own script averages over energy, so counts and shares are approximate.", "A shell's centre is the mean energy of the middle 80% of its filled states, over all its element's atoms, and its marks are the means around their 10% and 90% points. Its count includes its share of the bonds, so a formally empty shell has one too.", "Energies are from the Fermi level, and states are counted down to −12 eV, or −17 for Al 3p. A shell may have gaps between its marks, so its centre is a mean and needn't be a level. Weight in a distant band can pull a mark far out, and the centre too.", "Densities of states are of both spins, and are converged to about 5%, except beside narrow peaks and in dips. Those at the Fermi level are averaged over about 0.1 eV, so beside a steep edge they take in its tail.", "The rest of the states lies in shells that aren't named, such as most elements' outer s, or in no orbital, as between the atoms. Most metals' empty p shells aren't projected on, so their neighbours' counts and shares take in part of that weight.", "These states are calculated without spin–orbit coupling, which would split Ir 5d.", "The remaining notes are on the crystal's structure and ground state.", "A non-collinear magnetic order, of which none was calculated, may be lower.", "r²SCAN can give a metal moments that are too large, or that the real one lacks, and can choose the wrong order."], "caution": "The crystal's structure or ground state is in some doubt; see the notes after the results.", "structure": {"cell": {"a": 2.996, "c": 6.12}, "sites": [["Ir", "2g", 0, 0, 0.2591], ["Mn", "1c", 0.5, 0.5, 0], ["Al", "1d", 0.5, 0.5, 0.5]], "relaxed_in": "r²SCAN", "starting_structure": "a calculated one from the Open Quantum Materials Database"}, "values": {"filled_shells": {"Ir 5d": {"electrons_per_atom": 8.2, "centre_eV": -3.35, "lower_mark_eV": -5.8, "upper_mark_eV": -1.2}, "Mn 3d": {"electrons_per_atom": 5.5, "centre_eV": -3.0, "lower_mark_eV": -5.2, "upper_mark_eV": -1.0}, "Al 3p": {"electrons_per_atom": 2.3, "centre_eV": -4.9, "lower_mark_eV": -8.4, "upper_mark_eV": -1.5}}, "states_at_the_fermi_level_per_eV_per_atom": 0.41, "mean_states_per_eV_per_atom_in_ranges_from_the_fermi_level": {"−1.5 to 0 eV": 0.58, "−0.3 to 0 eV": 0.41, "0 to 0.3 eV": 0.35, "0 to 1.5 eV": 0.39}, "shares_at_the_fermi_level_percent": {"Ir 5d": 64, "Mn 3d": 20, "Al 3p": 6, "the rest": 10}, "states_at_the_fermi_level_per_eV_per_atom_of_its_element": {"Ir 5d": 0.53, "Mn 3d": 0.34, "Al 3p": 0.1}}, "ground_state": {"method": "r²SCAN", "program": "our DFT code", "energy_above_hull_meV_per_atom": 26, "magnetic_order": "antiferromagnetic"}, "notes_on_the_results": {"notes": ["Within 1.5 eV of the Fermi level the density of states, per eV and atom and averaged over about 0.1 eV, is highest (1.10) at the lower end of that range. Within 1.5 eV of the Fermi level it is lowest (0.18) at +0.65 eV.", "The remaining notes are on the crystal's structure and ground state.", "Another structure of this formula, one from the Materials Project in space group Fm-3m, lies 8 meV per atom below the crystal.", "In its magnetic order, a distortion shifts atoms by up to 0.02 Å, which is averaged out in the structure that is given."]}, "run_times": {"this_property": ["Our DFT code, r²SCAN single point with density of states (16 atoms, 225 k-points, 1,600-point k-mesh for the density of states, spin-polarised): 44 s on 16 vCPUs (AMD EPYC)."]}}